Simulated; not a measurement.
{"formula": "Mg4Ta2O9", "space_group": "P-3c1", "property": "shifts of the vibrations at Γ with pressure", "method": {"name": "harmonic modes at Γ, from force constants by perturbation theory in r²SCAN, in cells with 2% less and more volume, with the shape and atoms relaxed", "program": "The DFT code, with our own scripts for the modes and their slopes", "known_error": "In our tests on 14 insulators without moments, half of 62 measured slopes, all under 10 cm⁻¹ per GPa, were met within 0.4, and nine in ten within 1.1."}, "notes": ["A Grüneisen parameter is −d ln ν/d ln V, and a slope is that times the frequency over the bulk modulus, both at zero pressure and 0 K.", "In our tests, two codes' Grüneisen parameters differed by up to 0.15 for lines above 170 cm⁻¹, and mostly by up to 0.4 for those from 90 to 150, and none under 90 was compared. For a line near 90 cm⁻¹ that pressure softens fast, they were −5.9 and −4.4.", "Polar modes are taken at their transverse frequencies.", "The values leave out spin–orbit coupling.", "The remaining notes are on the crystal's structure and ground state.", "In a wide-gap oxide of Ti, V, Nb, Ta, Mo or W, the gap in r²SCAN is typically 0 to 15% below the measured edge of absorption, by our tests."], "values": {"highest_mode_slope_cm-1_per_GPa": 3.8, "highest_mode_gruneisen_parameter": 0.75, "least_gruneisen_parameter_of_modes_from_50_cm-1": 0.45, "modes": [{"frequency_cm-1": 77, "symmetry": "Eu", "allowed_in": "infrared", "gruneisen_parameter": 1.3, "slope_cm-1_per_GPa": 0.6, "kinetic_energy_and_motion": "Ta 71%, O 16%"}, {"frequency_cm-1": 82, "symmetry": "Eg", "allowed_in": "Raman", "gruneisen_parameter": 2.0, "slope_cm-1_per_GPa": 1.0, "kinetic_energy_and_motion": "Ta 66%, O 22%"}, {"frequency_cm-1": 118, "symmetry": "Eg", "allowed_in": "Raman", "gruneisen_parameter": 1.2, "slope_cm-1_per_GPa": 0.9, "kinetic_energy_and_motion": "Ta 89%"}, {"frequency_cm-1": 120, "symmetry": "A2g", "allowed_in": "neither Raman nor infrared", "gruneisen_parameter": 0.9, "slope_cm-1_per_GPa": 0.7, "kinetic_energy_and_motion": "Ta 85%"}, {"frequency_cm-1": 191, "symmetry": "A1u", "allowed_in": "neither Raman nor infrared", "gruneisen_parameter": 1.17, "slope_cm-1_per_GPa": 1.4, "kinetic_energy_and_motion": "Ta 69%, O 20%"}, {"frequency_cm-1": 196, "symmetry": "A2u", "allowed_in": "infrared", "gruneisen_parameter": 0.64, "slope_cm-1_per_GPa": 0.8, "kinetic_energy_and_motion": "Mg 59%, Ta 29%"}, {"frequency_cm-1": 199, "symmetry": "A1g", "allowed_in": "Raman", "gruneisen_parameter": 1.55, "slope_cm-1_per_GPa": 1.9, "kinetic_energy_and_motion": "Ta 60%, Mg 37%"}, {"frequency_cm-1": 216, "symmetry": "A1u", "allowed_in": "neither Raman nor infrared", "gruneisen_parameter": 0.45, "slope_cm-1_per_GPa": 0.6, "kinetic_energy_and_motion": "Mg 63%, O 25%"}, {"frequency_cm-1": 218, "symmetry": "Eu", "allowed_in": "infrared", "gruneisen_parameter": 1.86, "slope_cm-1_per_GPa": 2.5, "kinetic_energy_and_motion": "O 54%, Mg 32%"}, {"frequency_cm-1": 221, "symmetry": "A2g", "allowed_in": "neither Raman nor infrared", "gruneisen_parameter": 1.97, "slope_cm-1_per_GPa": 2.7, "kinetic_energy_and_motion": "Mg 89%"}, {"frequency_cm-1": 237, "symmetry": "Eu", "allowed_in": "infrared", "gruneisen_parameter": 1.88, "slope_cm-1_per_GPa": 2.8, "kinetic_energy_and_motion": "Mg 48%, O 43%"}, {"frequency_cm-1": 252, "symmetry": "A1g", "allowed_in": "Raman", "gruneisen_parameter": 1.19, "slope_cm-1_per_GPa": 1.8, "kinetic_energy_and_motion": "Mg 61%, Ta 28%"}, {"frequency_cm-1": 257, "symmetry": "Eg", "allowed_in": "Raman", "gruneisen_parameter": 1.02, "slope_cm-1_per_GPa": 1.6, "kinetic_energy_and_motion": "O 89%"}, {"frequency_cm-1": 266, "symmetry": "Eg", "allowed_in": "Raman", "gruneisen_parameter": 1.16, "slope_cm-1_per_GPa": 1.9, "kinetic_energy_and_motion": "O 86%"}, {"frequency_cm-1": 278, "symmetry": "A2g", "allowed_in": "neither Raman nor infrared", "gruneisen_parameter": 1.36, "slope_cm-1_per_GPa": 2.3, "kinetic_energy_and_motion": "Mg 86%"}, {"frequency_cm-1": 294, "symmetry": "A2u", "allowed_in": "infrared", "gruneisen_parameter": 0.81, "slope_cm-1_per_GPa": 1.5, "kinetic_energy_and_motion": "O 76%, Mg 18%"}, {"frequency_cm-1": 302, "symmetry": "Eu", "allowed_in": "infrared", "gruneisen_parameter": 1.53, "slope_cm-1_per_GPa": 2.8, "kinetic_energy_and_motion": "O 58%, Mg 42%"}, {"frequency_cm-1": 307, "symmetry": "Eg", "allowed_in": "Raman", "gruneisen_parameter": 0.87, "slope_cm-1_per_GPa": 1.6, "kinetic_energy_and_motion": "Mg 56%, O 25%, Ta 19%"}, {"frequency_cm-1": 309, "symmetry": "Eu", "allowed_in": "infrared", "gruneisen_parameter": 1.79, "slope_cm-1_per_GPa": 3.4, "kinetic_energy_and_motion": "O 50%, Mg 48%"}, {"frequency_cm-1": 321, "symmetry": "Eu", "allowed_in": "infrared", "gruneisen_parameter": 0.91, "slope_cm-1_per_GPa": 1.8, "kinetic_energy_and_motion": "Mg 51%, Ta 25%, O 24%"}, {"frequency_cm-1": 324, "symmetry": "A1g", "allowed_in": "Raman", "gruneisen_parameter": 1.83, "slope_cm-1_per_GPa": 3.6, "kinetic_energy_and_motion": "Mg 84%"}, {"frequency_cm-1": 327, "symmetry": "Eg", "allowed_in": "Raman", "gruneisen_parameter": 1.68, "slope_cm-1_per_GPa": 3.4, "kinetic_energy_and_motion": "O 56%, Mg 41%; stretches Mg–O"}, {"frequency_cm-1": 330, "symmetry": "A2u", "allowed_in": "infrared", "gruneisen_parameter": 2.11, "slope_cm-1_per_GPa": 4.3, "kinetic_energy_and_motion": "Mg 69%, O 31%; stretches Mg–O"}, {"frequency_cm-1": 338, "symmetry": "Eg", "allowed_in": "Raman", "gruneisen_parameter": 1.48, "slope_cm-1_per_GPa": 3.1, "kinetic_energy_and_motion": "O 56%, Mg 43%"}, {"frequency_cm-1": 354, "symmetry": "A1u", "allowed_in": "neither Raman nor infrared", "gruneisen_parameter": 1.44, "slope_cm-1_per_GPa": 3.1, "kinetic_energy_and_motion": "Mg 70%, O 18%; stretches Mg–O"}, {"frequency_cm-1": 362, "symmetry": "Eg", "allowed_in": "Raman", "gruneisen_parameter": 1.91, "slope_cm-1_per_GPa": 4.2, "kinetic_energy_and_motion": "Mg 77%, O 21%; stretches Mg–O"}, {"frequency_cm-1": 362, "symmetry": "Eu", "allowed_in": "infrared", "gruneisen_parameter": 1.73, "slope_cm-1_per_GPa": 3.8, "kinetic_energy_and_motion": "Mg 83%; stretches Mg–O"}, {"frequency_cm-1": 363, "symmetry": "A2g", "allowed_in": "neither Raman nor infrared", "gruneisen_parameter": 2.07, "slope_cm-1_per_GPa": 4.6, "kinetic_energy_and_motion": "O 89%; stretches Mg–O"}, {"frequency_cm-1": 377, "symmetry": "A1g", "allowed_in": "Raman", "gruneisen_parameter": 1.4, "slope_cm-1_per_GPa": 3.2, "kinetic_energy_and_motion": "O 85%"}, {"frequency_cm-1": 380, "symmetry": "Eg", "allowed_in": "Raman", "gruneisen_parameter": 2.14, "slope_cm-1_per_GPa": 5.0, "kinetic_energy_and_motion": "Mg 67%, O 31%; stretches Mg–O"}, {"frequency_cm-1": 384, "symmetry": "Eu", "allowed_in": "infrared", "gruneisen_parameter": 1.52, "slope_cm-1_per_GPa": 3.6, "kinetic_energy_and_motion": "O 82%, Mg 17%; stretches Mg–O"}, {"frequency_cm-1": 393, "symmetry": "A2g", "allowed_in": "neither Raman nor infrared", "gruneisen_parameter": 1.17, "slope_cm-1_per_GPa": 2.8, "kinetic_energy_and_motion": "O 98%"}, {"frequency_cm-1": 395, "symmetry": "A2u", "allowed_in": "infrared", "gruneisen_parameter": 1.76, "slope_cm-1_per_GPa": 4.3, "kinetic_energy_and_motion": "O 81%, Mg 19%; stretches Mg–O"}, {"frequency_cm-1": 401, "symmetry": "Eg", "allowed_in": "Raman", "gruneisen_parameter": 1.81, "slope_cm-1_per_GPa": 4.5, "kinetic_energy_and_motion": "O 57%, Mg 39%; stretches Mg–O"}, {"frequency_cm-1": 414, "symmetry": "A1u", "allowed_in": "neither Raman nor infrared", "gruneisen_parameter": 1.39, "slope_cm-1_per_GPa": 3.5, "kinetic_energy_and_motion": "O 84%, Mg 15%; stretches Mg–O"}, {"frequency_cm-1": 416, "symmetry": "Eu", "allowed_in": "infrared", "gruneisen_parameter": 1.74, "slope_cm-1_per_GPa": 4.5, "kinetic_energy_and_motion": "O 77%, Mg 20%; stretches Mg–O"}, {"frequency_cm-1": 419, "symmetry": "Eg", "allowed_in": "Raman", "gruneisen_parameter": 1.63, "slope_cm-1_per_GPa": 4.2, "kinetic_energy_and_motion": "O 69%, Mg 30%; stretches Mg–O"}, {"frequency_cm-1": 432, "symmetry": "Eu", "allowed_in": "infrared", "gruneisen_parameter": 1.69, "slope_cm-1_per_GPa": 4.5, "kinetic_energy_and_motion": "O 80%, Mg 20%; stretches Mg–O"}, {"frequency_cm-1": 437, "symmetry": "A2u", "allowed_in": "infrared", "gruneisen_parameter": 1.74, "slope_cm-1_per_GPa": 4.7, "kinetic_energy_and_motion": "O 98%; stretches Mg–O"}, {"frequency_cm-1": 458, "symmetry": "A1g", "allowed_in": "Raman", "gruneisen_parameter": 1.56, "slope_cm-1_per_GPa": 4.4, "kinetic_energy_and_motion": "O 95%; stretches Mg–O"}, {"frequency_cm-1": 472, "symmetry": "A2g", "allowed_in": "neither Raman nor infrared", "gruneisen_parameter": 1.37, "slope_cm-1_per_GPa": 4.0, "kinetic_energy_and_motion": "O 97%; stretches Mg–O"}, {"frequency_cm-1": 482, "symmetry": "Eu", "allowed_in": "infrared", "gruneisen_parameter": 1.27, "slope_cm-1_per_GPa": 3.8, "kinetic_energy_and_motion": "O 95%; stretches Ta–O"}, {"frequency_cm-1": 484, "symmetry": "Eg", "allowed_in": "Raman", "gruneisen_parameter": 1.24, "slope_cm-1_per_GPa": 3.7, "kinetic_energy_and_motion": "O 95%; stretches Ta–O"}, {"frequency_cm-1": 514, "symmetry": "A1u", "allowed_in": "neither Raman nor infrared", "gruneisen_parameter": 1.15, "slope_cm-1_per_GPa": 3.6, "kinetic_energy_and_motion": "O 66%, Mg 34%; stretches Mg–O"}, {"frequency_cm-1": 581, "symmetry": "Eg", "allowed_in": "Raman", "gruneisen_parameter": 1.32, "slope_cm-1_per_GPa": 4.7, "kinetic_energy_and_motion": "O 96%; stretches Mg–O"}, {"frequency_cm-1": 582, "symmetry": "Eu", "allowed_in": "infrared", "gruneisen_parameter": 1.31, "slope_cm-1_per_GPa": 4.7, "kinetic_energy_and_motion": "O 96%; stretches Mg–O"}, {"frequency_cm-1": 617, "symmetry": "A2u", "allowed_in": "infrared", "gruneisen_parameter": 0.92, "slope_cm-1_per_GPa": 3.5, "kinetic_energy_and_motion": "O 79%, Mg 17%; stretches Ta–O and Mg–O"}, {"frequency_cm-1": 623, "symmetry": "Eu", "allowed_in": "infrared", "gruneisen_parameter": 1.17, "slope_cm-1_per_GPa": 4.5, "kinetic_energy_and_motion": "O 94%; stretches Ta–O"}, {"frequency_cm-1": 626, "symmetry": "Eu", "allowed_in": "infrared", "gruneisen_parameter": 1.17, "slope_cm-1_per_GPa": 4.5, "kinetic_energy_and_motion": "O 93%; stretches Ta–O"}, {"frequency_cm-1": 637, "symmetry": "A1g", "allowed_in": "Raman", "gruneisen_parameter": 0.86, "slope_cm-1_per_GPa": 3.4, "kinetic_energy_and_motion": "O 97%; stretches Ta–O"}, {"frequency_cm-1": 642, "symmetry": "A1u", "allowed_in": "neither Raman nor infrared", "gruneisen_parameter": 0.88, "slope_cm-1_per_GPa": 3.5, "kinetic_energy_and_motion": "O 94%; stretches Ta–O"}, {"frequency_cm-1": 674, "symmetry": "Eg", "allowed_in": "Raman", "gruneisen_parameter": 1.12, "slope_cm-1_per_GPa": 4.6, "kinetic_energy_and_motion": "O 95%; stretches Ta–O"}, {"frequency_cm-1": 675, "symmetry": "Eg", "allowed_in": "Raman", "gruneisen_parameter": 1.11, "slope_cm-1_per_GPa": 4.6, "kinetic_energy_and_motion": "O 94%; stretches Ta–O"}, {"frequency_cm-1": 700, "symmetry": "A2g", "allowed_in": "neither Raman nor infrared", "gruneisen_parameter": 0.9, "slope_cm-1_per_GPa": 3.9, "kinetic_energy_and_motion": "O 86%; stretches Ta–O and Mg–O"}, {"frequency_cm-1": 766, "symmetry": "A2u", "allowed_in": "infrared", "gruneisen_parameter": 0.81, "slope_cm-1_per_GPa": 3.8, "kinetic_energy_and_motion": "O 99%; stretches Ta–O and Mg–O"}, {"frequency_cm-1": 812, "symmetry": "A1u", "allowed_in": "neither Raman nor infrared", "gruneisen_parameter": 0.77, "slope_cm-1_per_GPa": 3.8, "kinetic_energy_and_motion": "O 93%; stretches Ta–O and Mg–O"}, {"frequency_cm-1": 814, "symmetry": "A2g", "allowed_in": "neither Raman nor infrared", "gruneisen_parameter": 0.76, "slope_cm-1_per_GPa": 3.8, "kinetic_energy_and_motion": "O 96%; stretches Ta–O"}, {"frequency_cm-1": 818, "symmetry": "A1g", "allowed_in": "Raman", "gruneisen_parameter": 0.75, "slope_cm-1_per_GPa": 3.8, "kinetic_energy_and_motion": "O 97%; stretches Ta–O"}], "bulk_modulus_GPa": 163, "percent_change_of_axes_for_1_percent_of_volume": {"a": 0.31, "c": 0.37}}, "structure": {"cell": {"a": 5.156, "c": 14.03}, "sites": [["Mg", "4d", "1/3", "2/3", 0.0162], ["Mg", "4d", "1/3", "2/3", 0.3094], ["Ta", "4c", 0, 0, 0.1426], ["O", "6f", 0.2885, 0, 0.25], ["O", "12g", 0.0287, 0.3467, 0.9153]], "relaxed_in": "r²SCAN", "starting_structure": "a measured one from the Crystallography Open Database"}, "ground_state": {"method": "r²SCAN", "program": "dft", "energy_above_hull_meV_per_atom": 0, "magnetic_order": "none"}, "notes_on_the_results": {"notes": ["A separate calculation of its harmonic spectrum, by frozen waves, found no imaginary mode at its own wavevectors."]}, "run_times": {"this_property": ["r²SCAN relaxation in a fixed cell, 5 runs (30 atoms, 144 k-points): from 7 s (1 step) to 18 s (5 steps) on 16 vCPUs (AMD EPYC), summing to 63 s.", "r²SCAN DFPT Γ-point phonons with their ground state, 3 runs (30 atoms, 36 k-points): 42 to 48 s each on 16 vCPUs (AMD EPYC), summing to 2.2 min.", "Together these used 52 vCPU-minutes."]}}